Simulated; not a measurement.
{"formula": "YNb3Fe8", "space_group": "P3m1", "property": "orbital make-up of the electronic states", "method": {"name": "r²SCAN, with Löwdin's projections of the states", "program": "our DFT code", "known_error": "In our tests on 61 crystals, our DFT code and VASP agreed within 0.05 eV on a centre and 1 point on a share nine times in ten, but another choice of orbitals often changes a share by 10 to 60% of itself, and typically moves a centre by 0.1 eV, or by 0.3 for an early metal's d and 0.7 for a metal's p."}, "notes": ["Our DFT code projects the states on free atoms' orbitals, made orthogonal by Löwdin's method, and our own script averages over energy, so counts and shares are approximate.", "A shell's centre is the mean energy of the middle 80% of its filled states, over all its element's atoms, and its marks are the means around their 10% and 90% points. Its count includes its share of the bonds, so a formally empty shell has one too.", "Energies are from the Fermi level, and states are counted down to −12 eV, or −17 for Y 4d and Nb 4d. A shell may have gaps between its marks, so its centre is a mean and needn't be a level. Weight in a distant band can pull a mark far out, and the centre too.", "Densities of states are of both spins, and are converged to about 5%, except beside narrow peaks and in dips. Those at the Fermi level are averaged over about 0.1 eV, so beside a steep edge they take in its tail.", "The rest of the states lies in shells that aren't named, such as most elements' outer s, or in no orbital, as between the atoms. Most metals' empty p shells aren't projected on, so their neighbours' counts and shares take in part of that weight.", "The d shell of Y is wide enough to take in part of the neighbours' states, so its weight in the filled states and at the Fermi level can be too high.", "The remaining notes are on the crystal's structure and ground state.", "r²SCAN puts the magnetic metals Cr, Fe and Co too low in energy beside many of their compounds, so one that has been made can seem unstable, most of all where that element is among its competing phases.", "A non-collinear magnetic order, of which none was calculated, may be lower.", "r²SCAN can give a metal moments that are too large, or that the real one lacks, and can choose the wrong order."], "values": {"filled_shells": {"Y 4d": {"electrons_per_atom": 2.5, "centre_eV": -2.4, "lower_mark_eV": -4.7, "upper_mark_eV": -0.7}, "Nb 4d": {"electrons_per_atom": 4.3, "centre_eV": -2.25, "lower_mark_eV": -4.4, "upper_mark_eV": -0.4}, "Fe 3d": {"electrons_per_atom": 6.7, "centre_eV": -2.6, "lower_mark_eV": -4.3, "upper_mark_eV": -0.9}}, "states_at_the_fermi_level_per_eV_per_atom": 0.77, "mean_states_per_eV_per_atom_in_ranges_from_the_fermi_level": {"−1.5 to 0 eV": 1.15, "−0.3 to 0 eV": 0.76, "0 to 0.3 eV": 0.81, "0 to 1.5 eV": 0.99}, "shares_at_the_fermi_level_percent": {"Fe 3d": 44, "Nb 4d": 41, "Y 4d": 3, "the rest": 12}, "states_at_the_fermi_level_per_eV_per_atom_of_its_element": {"Y 4d": 0.29, "Nb 4d": 1.28, "Fe 3d": 0.51}}, "structure": {"cell": {"a": 4.965, "c": 8.125}, "sites": [["Y", "1a", 0, 0, 0], ["Nb", "1a", 0, 0, 0.3895], ["Nb", "1b", "1/3", "2/3", 0.4935], ["Nb", "1b", "1/3", "2/3", 0.8638], ["Fe", "1c", "2/3", "1/3", 0.4359], ["Fe", "1c", "2/3", "1/3", 0.9364], ["Fe", "3d", 0.4988, 0.5012, 0.1924], ["Fe", "3d", 0.8342, 0.1658, 0.6811]], "relaxed_in": "r²SCAN", "starting_structure": "a calculated one from the Alexandria database"}, "ground_state": {"method": "r²SCAN", "program": "our DFT code", "energy_above_hull_meV_per_atom": 49, "magnetic_order": "ferrimagnetic"}, "notes_on_the_results": {"notes": ["Within 1.5 eV of the Fermi level the density of states, per eV and atom and averaged over about 0.1 eV, is highest (1.78) at −1.20 eV. Within 1.5 eV of the Fermi level it is lowest (0.52) at −0.40 eV."]}, "run_times": {"this_property": ["Our DFT code, r²SCAN single point with density of states (12 atoms, 320 k-points, 1,800-point k-mesh for the density of states, spin-polarised): 59 s on 16 vCPUs (AMD EPYC)."]}}